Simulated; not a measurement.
{"series": "Capture at the levels of S_N–Zr_Al in wurtzite AlN", "what_changes": "the charge", "about": "These values are gathered from the members' own records, and the series may have further members that aren't given here. A pair of members is compared in the methods that have both. The methods disagree on it if two put it in opposite orders, each by more than any stated margin, and it's otherwise too close to tell if one is within that margin. Signs are counted likewise. A percentage is null where the mean size is within the margin. Agreement between methods doesn't show that they're right.", "quantities": [{"quantity": "the level above the valence band, in eV", "methods_and_checks": ["DFT, in supercells of 120 to 224 sites, with the screened hybrid HSE06, r²SCAN with 1/ε∞ of exact exchange (DD-r²SCAN), the middle-range hybrid HISS and plain r²SCAN. Each has its own band edges and its own curves, along the line between the two charges' minima. A small v is a vacancy. HSE06's levels passed their lab check, missing 55 measured ones, mostly in Si, Ge and GaN, by 0.13 eV on average (10% of the gap), while HISS's and r²SCAN's failed it. HSE06's differences within a host missed by 0.14 eV, nearly their own mean size, its only three in oxides were about 0.4 eV too shallow, and no gate oxide or silicon nitride was checked."], "members": [{"member": "(+2/+1)", "note": "Its own record has further notes.", "HSE06": 3.46, "DD-r²SCAN": 3.96, "HISS": 3.94, "r²SCAN": 2.93}, {"member": "(+1/0)", "HSE06": 4.36, "DD-r²SCAN": 4.92, "HISS": 4.94, "r²SCAN": 3.81}, {"member": "(0/-1)", "note": "It's outside the gap in r²SCAN.", "HSE06": 5.53, "DD-r²SCAN": 6.17, "HISS": 6.23, "r²SCAN": 4.93}], "agreement": {"margin": 0.03, "all methods": {"on_each_member's_sign": {"agree": 3, "disagree": 0}, "on_each_pair's_order": {"agree": 3, "disagree": 0}}, "DD-r²SCAN against HSE06": {"on_each_member's_sign": {"agree": 3, "disagree": 0}, "on_each_pair's_order": {"agree": 3, "disagree": 0}, "mean_difference": 0.567, "mean_absolute_difference_as_percent_of_the_mean_size": 12.7, "mean_absolute_difference_in_changes_between_members_as_percent_of_their_mean_size": 6.8}, "HISS against HSE06": {"on_each_member's_sign": {"agree": 3, "disagree": 0}, "on_each_pair's_order": {"agree": 3, "disagree": 0}, "mean_difference": 0.587, "mean_absolute_difference_as_percent_of_the_mean_size": 13.2, "mean_absolute_difference_in_changes_between_members_as_percent_of_their_mean_size": 10.6}, "r²SCAN against HSE06": {"on_each_member's_sign": {"agree": 3, "disagree": 0}, "on_each_pair's_order": {"agree": 3, "disagree": 0}, "mean_difference": -0.56, "mean_absolute_difference_as_percent_of_the_mean_size": 12.6, "mean_absolute_difference_in_changes_between_members_as_percent_of_their_mean_size": 3.4}}}, {"quantity": "the mean of the two charges' relaxation energies, in eV", "methods_and_checks": ["DFT, in supercells of 120 to 224 sites, with the screened hybrid HSE06, r²SCAN with 1/ε∞ of exact exchange (DD-r²SCAN), the middle-range hybrid HISS and plain r²SCAN. Each has its own band edges and its own curves, along the line between the two charges' minima. A small v is a vacancy. These missed their lab check: 20 in HSE06, mostly in GaN, were too large by 0.17 eV on average (53% of their mean), as an offset and not a factor, though changes within a host were good to 28%."], "members": [{"member": "(+2/+1)", "note": "Its own record has further notes.", "HSE06": 0.64, "DD-r²SCAN": 0.67, "HISS": 0.69, "r²SCAN": 0.61}, {"member": "(+1/0)", "DD-r²SCAN": 0.62, "HISS": 0.63, "r²SCAN": 0.57}, {"member": "(0/-1)", "HSE06": 0.49, "DD-r²SCAN": 0.6, "HISS": 0.54, "r²SCAN": 0.54}]}, {"quantity": "the classical barrier to capturing an electron, in eV, where the level is in the gap and the curves give one under 2.5", "methods_and_checks": ["DFT, in supercells of 120 to 224 sites, with the screened hybrid HSE06, r²SCAN with 1/ε∞ of exact exchange (DD-r²SCAN), the middle-range hybrid HISS and plain r²SCAN. Each has its own band edges and its own curves, along the line between the two charges' minima. A small v is a vacancy. These missed their lab check: half of 16 in HSE06 were 0.12 to 2.3 eV where the measured activation energy is under 0.09, so a high one doesn't show that the real capture is slow."], "members": [{"member": "(+2/+1)", "note": "Its own record has further notes. HSE06's, DD-r²SCAN's, HISS's and r²SCAN's rest on an extended curve."}, {"member": "(+1/0)"}, {"member": "(0/-1)", "HSE06": 0.09, "DD-r²SCAN": 0.0, "HISS": 0.01}]}]}